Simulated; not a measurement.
{"formula": "V2MoO8", "space_group": "Cm", "property": "spin–orbit splittings at the band edges", "method": {"name": "r²SCAN with spin–orbit coupling", "program": "dft", "known_error": "In our tests on 11 semiconductors with no atom heavier than tellurium, r²SCAN's split-off energies were typically 5% under the measured ones (in Carrier and Wei, arXiv:cond-mat/0403409), while its gaps are usually too narrow, and its spin splittings have had only one test against measurement (Sakano et al., arXiv:1205.3005)."}, "notes": ["The bands, and so the gap, were made self-consistent with spin–orbit coupling, with no atom moved.", "Coordinates of k are in the reciprocal axes of the conventional cell.", "The remaining notes are on the crystal's structure and ground state.", "The gap in r²SCAN+rVV10 is typically 20 to 30% too narrow, by our tests."], "structure": {"cell": {"a": 18.887, "b": 3.633, "c": 4.149, "beta": 89.89}, "sites": [["V", "2a", 0, 0, 0], ["V", "2a", 0.3788, 0, 0.7864], ["Mo", "2a", 0.1889, 0, 0.8064], ["O", "2a", 0.0019, 0, 0.3804], ["O", "2a", 0.0907, 0, 0.891], ["O", "2a", 0.1891, 0, 0.3983], ["O", "2a", 0.2881, 0, 0.8865], ["O", "2a", 0.3781, 0, 0.4059], ["O", "2a", 0.4812, 0, 0.9015], ["O", "2a", 0.6897, 0, 0.9081], ["O", "2a", 0.8983, 0, 0.8864]], "relaxed_in": "r²SCAN+rVV10", "starting_structure": "a calculated one from the Alexandria database"}, "values": {"r²SCAN_gap_without_the_coupling_eV": 1.32, "r²SCAN_gap_with_the_coupling_eV": 1.32, "valence_top_at": "near k = (0.97, 0.47, 0.5)", "conduction_bottom_at": "zone-boundary point k = (1, 0, 0)", "valence_spin_splitting_meV": 0, "conduction_spin_splitting_meV": 0, "conduction_spin_splitting_coefficient_α_eV_Å": "under 0.05"}, "ground_state": {"method": "r²SCAN+rVV10", "program": "dft", "energy_above_hull_meV_per_atom": 27, "magnetic_order": "none"}, "notes_on_the_results": {"notes": ["Without the coupling, neither edge is a threefold level that lies clear of the other bands, so no split-off energy is given.", "Spins at the valence edge: the band's two branches lie within 1 meV of each other. The edge lies 0.164 Å⁻¹ from the zone-boundary point k = (0.5, 0.5, 0.5), where time reversal makes them meet, and 1.6 meV higher than the band there. That is more than the splitting, so the edge has been moved by something else, and no linear coefficient describes it.", "Spins at the conduction edge: the band's two branches lie within 1 meV of each other. Near the zone-boundary point k = (1, 0, 0) they have no splitting that is linear in k, or one with a coefficient under 0.05 eV Å."]}, "run_times": {"this_property": ["r²SCAN single point, 2 runs (11 atoms): 8 s (60 k-points) and 16 s (240 k-points) on 4 vCPUs (AMD EPYC).", "r²SCAN single point with band energies, 2 runs (11 atoms, 60 k-points): 16 s (bands at 72 k-points) and 24 s (bands at 130 k-points) on 4 vCPUs (AMD EPYC).", "r²SCAN+SOC single point with band energies (11 atoms, 60 k-points, with a search for the band edges over many further k-points): 17 s on 16 vCPUs (AMD EPYC).", "Together these used 8.8 vCPU-minutes."]}}